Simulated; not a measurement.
{"formula": "Fe6CN2", "space_group": "C2/m", "property": "relaxed structure and formation energy", "method": {"name": "r²SCAN", "program": "dft", "known_error": "On magnetic metals in our tests, it missed measured formation enthalpies by 0.08 eV per atom and volumes by 2% on average. Its competing phases and elements may have used any of our builds. Put on one zero, their energies agreed within 0.13 meV per atom in nine of ten, but about one magnetic run in fifty ended in another state."}, "notes": ["A learned potential took the relaxation's first steps, and DFT finished it. No distortion of lower symmetry was looked for, except any that an order of spins or orbitals brings, so the crystal may be unstable against one.", "The hull is built from a list of measured and predicted phases of these elements, in the same method. Most of those were relaxed by a learned potential and then loosely by DFT, which in a few left the potential's cell as it was.", "In our tests the cohesive energies of 22 transition metals missed by 0.4 eV per atom on average, and a compound carries its elements' errors in proportion.", "The states at the Fermi level are averaged over about 0.1 eV.", "A label such as Fe1 counts that element's sites, in the structure's order.", "Our list of phases has no other structure of this formula, so none was compared.", "r²SCAN can give a metal moments that are too large, or that the real one lacks, and can choose the wrong order."], "caution": "Some of these results are doubtful; see the notes after them.", "values": {"formation_energy_eV_per_atom": 0.055, "energy_above_hull_meV_per_atom": 137, "cohesive_energy_eV_per_atom": 4.96, "band_gap_eV": 0.0, "states_at_fermi_level_per_eV_per_atom": 0.53, "unenhanced_sommerfeld_coefficient_mJ_per_K2_per_mol_of_atoms": 1.24, "density_g_per_cm3": 6.93, "volume_Å3_per_atom": 9.98, "magnetic_order": "ferrimagnetic", "kind_of_order_is_decided_in_this_method": true, "net_moment_μB_per_formula_unit": 5.24, "dimensions_of_bonding": 3, "is_polar": false, "nearest_neighbours_Å": {"Fe–N": 1.94, "Fe–C": 1.97}, "neighbours": {"Fe1": "2 N at 1.94 Å, 1 C at 1.97 Å and 12 Fe at 2.53 to 2.87 Å", "Fe2": "2 N at 1.97 and 1.99 Å, 1 C at 1.98 Å and 11 Fe at 2.53 to 2.87 Å", "C": "6 Fe (2 at 1.97 and 4 at 1.98 Å) [CFe₆ octahedron, angles 79 to 101°]", "N": "6 Fe (2 at 1.94, 2 at 1.97 and 2 at 1.99 Å) [NFe₆ octahedron, angles 86 to 94°]"}, "lowest_mixture_of_other_formulas": [{"formula": "Fe8N", "space_group": "I4/mmm", "share_of_atoms": 0.571, "formation_energy_eV_per_atom": -0.06, "structure_is_from": "the Materials Project"}, {"formula": "FeN", "space_group": "F-43m", "share_of_atoms": 0.318, "formation_energy_eV_per_atom": -0.15, "structure_is_from": "the Materials Project"}, {"formula": "C", "share_of_atoms": 0.111}], "energy_above_that_mixture_meV_per_atom": 137}, "structure": {"cell": {"a": 4.749, "b": 8.697, "c": 4.351, "beta": 90.86}, "sites": [["Fe", "4i", 0.3477, 0, 0.7586], ["Fe", "8j", 0.1598, 0.1753, 0.2352], ["C", "2a", 0, 0, 0], ["N", "4h", 0, 0.3394, 0.5]], "relaxed_in": "r²SCAN", "before_relaxation": {"source": "a calculated one, made by putting other elements into a structure from the Materials Project or the Crystallography Open Database and relaxing it with the learned potential PET-OMat", "space_group": "P-31m", "cell": {"a": 4.752, "c": 4.319}, "sites": [["Fe", "6k", 0.3363, 0, 0.2485], ["C", "1a", 0, 0, 0], ["N", "2d", "1/3", "2/3", 0.5]]}}, "notes_on_the_results": {"notes": ["The crystal's relaxation began in space group P-31m with 9 atoms in the primitive cell, and didn't keep that symmetry.", "Through its 1 C and 2 N, each Fe shares an edge with 1 Fe, and corners with 13 Fe (Fe–C/N–Fe 79 to 180°).", "The formation energy is relative to ferromagnetic bcc Fe, graphite and N₂ molecules.", "Against the structure on which the magnetic orders were first compared, the lowest one's relaxation strains the crystal by up to 2.9% and shifts atoms by up to 0.07 Å."]}, "run_times": {"relaxation_and_ground_state": ["r²SCAN single point, 21 runs: from 3 s (9 atoms, 392 k-points, light settings) to 75 s (18 atoms, 196 k-points, spin-polarised, light settings) on 4 vCPUs, summing to 11 min.", "r²SCAN single point, 6 runs (spin-polarised): from 8 s (9 atoms, 392 k-points, light settings) to 17 s (18 atoms, 256 k-points, light settings) on 16 vCPUs, summing to 73 s.", "r²SCAN relaxation, 8 runs (spin-polarised): from 22 s (18 atoms, 320 k-points, 7 steps) to 2.7 min (18 atoms, 216 k-points, 11 steps) on 4 vCPUs, summing to 8.8 min.", "r²SCAN relaxation, 4 runs (spin-polarised): from 19 s (9 atoms, 432 k-points, 4 steps) to 38 s (18 atoms, 320 k-points, 9 steps) on 16 vCPUs (AMD EPYC), summing to 2.0 min.", "r²SCAN single point with band energies (9 atoms, 1,200 k-points, bands at 636 k-points, spin-polarised): 59 s on 4 vCPUs (Intel Xeon 6975P-C).", "Together these used 2.2 vCPU-hours."]}}